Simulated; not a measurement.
{"formula": "V4MnIr5", "space_group": "P4/mmm", "property": "magnetic moments under pressure", "method": {"name": "r²SCAN, from cells of slightly less and more volume with the shape and atoms relaxed, at 0 K", "program": "dft", "known_error": "In our tests of r²SCAN on three strongly magnetic metals, the net moment's fall with pressure was within 12% of the measured one in two of them, but three times too small in YFe₂, and in 29 crystals whose d ln m/d ln V was 1 or more, another meta-GGA found no magnetic order in half, and typically differed by a factor of two in the rest."}, "notes": ["The values leave out spin–orbit coupling.", "The remaining notes are on the crystal's structure and ground state.", "r²SCAN can give a metal moments that are too large, or that the real one lacks, and can choose the wrong order."], "structure": {"cell": {"a": 2.754, "c": 18.062}, "sites": [["V", "2g", 0, 0, 0.1995], ["V", "2g", 0, 0, 0.3999], ["Mn", "1a", 0, 0, 0], ["Ir", "1d", 0.5, 0.5, 0.5], ["Ir", "2h", 0.5, 0.5, 0.1034], ["Ir", "2h", 0.5, 0.5, 0.3001]], "relaxed_in": "r²SCAN", "starting_structure": "a calculated one from the Alexandria database"}, "values": {"log_moment_slope_with_log_volume": 1.51, "hydrostatic_bulk_modulus_GPa": 264}, "ground_state": {"method": "r²SCAN", "program": "dft", "energy_above_hull_meV_per_atom": 40, "magnetic_order": "antiferromagnetic"}, "notes_on_the_results": {"notes": ["With 2% less and more volume (steps of 0.02 in ln V), and the shape and atoms relaxed, in the same magnetic order, the pressure changes by +5.53 and −5.02 GPa, which is a bulk modulus of 264 GPa. Each 1% of volume changes a by 0.35% and c by 0.30%.", "The integral of the spin density's size, which is 0.51 μB per atom, changes by −3.01% when squeezed and by +3.02% when stretched, so d ln m/d ln V is 1.51."]}, "run_times": {"this_property": ["r²SCAN relaxation in a fixed cell, 5 runs (20 atoms, 324 k-points, spin-polarised): from 76 s (2 steps) to 2.8 min (4 steps) on 16 vCPUs (Intel Xeon), summing to 11 min."]}}